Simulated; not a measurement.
{"formula": "TiRh4Zn2Si", "space_group": "P4/mmm", "property": "optical response and colour of a metal", "method": {"name": "r²SCAN", "program": "dft", "known_error": "In our tests on 21 metals, its reflectance near 633 nm missed the measured one by 4 percentage points in the median, but by 19 to 28 in copper, TiN and AuAl₂, and in an earlier test by 38 in VN."}, "notes": ["The spectrum is that of independent particles, without local fields or spin–orbit coupling. The free electrons' damping isn't calculated, but taken as 0.1 eV. The transitions between bands are smeared by 0.1 eV, and their lifetimes, which would smooth peaks and dips, are left out.", "A reflectance is a flat surface's at normal incidence, and the colour is that of its mirror reflection in daylight. They and ε are means over polarisations. The film is free-standing and has that mean ε, and the sunlight is AM1.5G. The sphere is far smaller than the wavelength, and a value for a range is a mean over photon energy. The dip is the lowest clear local minimum from 390 to 750 nm, and its place is only rough.", "The lowest plasmon is taken as the first energy at which ε₁ rises through zero with an ε₂ under 2, or under 5 if that zero is sharp. The strongest peak of energy loss can lie far higher. Over 8 eV ε₁ often grazes zero, so the plasmon can be many eV wide, and another zero could have counted. Its energy hasn't been tested against measurement."], "structure": {"cell": {"a": 4.176, "c": 6.096}, "sites": [["Ti", "1a", 0, 0, 0], ["Rh", "4i", 0, 0.5, 0.2621], ["Zn", "1b", 0, 0, 0.5], ["Zn", "1c", 0.5, 0.5, 0], ["Si", "1d", 0.5, 0.5, 0.5]], "relaxed_in": "r²SCAN", "starting_structure": "a calculated one from the Open Quantum Materials Database"}, "values": {"unscreened_plasma_energy_of_free_electrons_eV": 3.84, "least_unscreened_plasma_energy_over_polarisations_eV": 3.58, "polarisation_of_plasmon_and_onset": "along c", "lowest_plasmon_eV": 17.58, "interband_onset_eV": null, "reflectance_percent": {"450 nm": 54, "550 nm": 53, "633 nm": 49, "650 nm": 49}, "permittivity_at_633_nm": {"ε1": 13, "ε2": 20}, "dip_in_reflectance": {"wavelength_nm": 700, "reflectance_percent": 48}, "interband_ε2": {"0.5 eV": 14, "0.75 eV": 20, "1 eV": 21, "1.25 eV": 20, "1.5 eV": 21, "2 eV": 20, "3 eV": 21, "5 eV": 9.0}, "colour_CIELAB": {"L*": 77, "a*": -3, "b*": -2, "C*": 3}, "sunlight_absorbed_by_an_opaque_piece_percent": 48, "daylight_through_a_10_nm_film_percent": 18, "width_of_hyperbolic_range_eV": 0.0, "absorption_of_a_small_sphere_in_water_um2_per_um3": {"400 to 700 nm": 9.2, "700 to 1350 nm": 4.5}, "mean_interband_ε2_from_800_to_2500_nm": 20}, "ground_state": {"method": "r²SCAN", "program": "dft", "energy_above_hull_meV_per_atom": 0, "magnetic_order": "none"}, "notes_on_the_results": {"notes": ["The free electrons' plasma energy is 3.84 eV (3.6 across c and 4.3 along c). The plasmon is given for light polarised along c, where the crystal conducts best. That polarisation's ε₁ first rises through zero at 1.03 eV, but with an ε₂ of 20 that is too damped to count as a plasmon. The lowest zero that is sharp, or has little loss, is the plasmon at 17.58 eV.", "Up to 8 eV, the mean ε₂ of the transitions between bands has a local peak of 26 at 2.4 eV. For light polarised along c, the ε₂ of the transitions between bands is already over 1 at 0.3 eV, the lowest energy that is looked at, so no onset is given. A clear window, in which it stays under 1 just above the plasmon, is looked for only where the plasmon lies under 5 eV.", "At 633 nm, depending on the polarisation, it reflects 51% across c and 45% along c, a contrast of 6 points.", "The absorption of a small sphere of it in water has no strong, clear peak between 0.5 and 5 eV, but rises to 57 μm² per μm³ by 5 eV. The sphere's plasmon needs ε₁ near −3.5 and a small ε₂.", "From 0.60 eV to 1.02 eV, ε₁ is negative for one polarisation and positive for another, and that is the widest of several such stretches. But to count as hyperbolic it has to be larger in size than ε₂ in both, and no such range is 0.05 eV wide. Within that stretch it comes nearest at 0.68 eV, where ε is 6.8 + 22i across c and −7.6 + 23i along c."]}, "run_times": {"this_property": ["r²SCAN single point with independent-particle optics (8 atoms, 576 k-points, 59 empty bands, k·p interpolation between the k-points): 12 min on 4 vCPUs (AMD EPYC)."]}}